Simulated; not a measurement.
{"formula": "BaPb2TeO6", "space_group": "P2_1/c", "property": "Bader charges", "method": {"name": "r²SCAN, with Bader's analysis of the density", "program": "our DFT code", "known_error": "In our tests on over 100 crystals, our DFT code's and VASP's mean charges of an element differed by 0.01 e in the median, and by about 0.3 e at most, in perchlorates, where our DFT code's match a calculation with all the electrons."}, "notes": ["A Bader charge is not an oxidation state: in a salt it's usually smaller, and in an alloy it also counts how the atoms share the space.", "Our own script averages the atoms' charges, and gives any maximum of the density on a bond between two like atoms of a non-metal or metalloid to those atoms.", "The values leave out spin–orbit coupling.", "The remaining notes are on the crystal's structure and ground state.", "The gap in r²SCAN is typically 20 to 30% too narrow, by our tests.", "With spin–orbit coupling a gap in r²SCAN is usually too narrow, so it needn't be nearer the real one than the gap without."], "structure": {"cell": {"a": 5.654, "b": 6.806, "c": 10.409, "beta": 123.19}, "sites": [["Ba", "2a", 0, 0, 0], ["Pb", "4e", 0.2074, 0.0597, 0.7186], ["Te", "2d", 0.5, 0, 0.5], ["O", "4e", 0.2055, 0.1507, 0.5009], ["O", "4e", 0.2373, 0.7174, 0.9185], ["O", "4e", 0.3597, 0.0881, 0.2932]], "relaxed_in": "r²SCAN", "starting_structure": "a calculated one from the Alexandria database"}, "values": {"mean_charges_e": {"Ba": 1.62, "Pb": 1.35, "Te": 3.39, "O": -1.28}, "mean_basin_volumes_Å3": {"Ba": 24.4, "Pb": 23.5, "Te": 8.6, "O": 14.6}}, "ground_state": {"method": "r²SCAN", "program": "our DFT code", "energy_above_hull_meV_per_atom": 30, "magnetic_order": "none"}, "run_times": {"this_property": ["Our DFT code, r²SCAN single point with Bader charges (20 atoms, 120 k-points): 28 s on 16 vCPUs (Intel Xeon)."]}}